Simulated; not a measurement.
{"formula": "AgAl5S8", "space_group": "F-43m", "property": "Pockels effect", "method": {"name": "r²SCAN perturbation theory for χ⁽²⁾, the Raman tensors, the Born charges and the vibrations at Γ, in a clamped cell at 0 K and at low optical frequency", "program": "The DFT code for the response and the vibrations for the crystal's structure, with our own scripts for combining those by Veithen, Gonze and Ghosez's formula", "known_error": "In our tests on ten bulk crystals with gaps over 1.5 eV in r²SCAN, a main entry was typically 16% from the measured one and 0.6 to 1.3 times it, but three or four times off against films of AlN and GaN, and other entries were rougher."}, "notes": ["r is in Voigt's notation, with x, y and z along a, b and c. Symmetry gives the entries that aren't listed, and all change sign in the inverted crystal.", "Each largest value is over all polarisations of the light and directions of the field. The field's sense, which isn't given, is the one that makes r positive, and its parts' signs follow that.", "A field E changes the refractive index n by −n³rE/2.", "A direction in square brackets is a lattice vector's.", "The remaining notes are on the crystal's structure and ground state.", "r²SCAN puts Cu's and Ag's filled d levels too high, so such a compound's gap is typically 0.6 to 1.1 eV too narrow, and can close."], "structure": {"cell": {"a": 10.12}, "sites": [["Ag", "4a", 0, 0, 0], ["Al", "4c", 0.25, 0.25, 0.25], ["Al", "16e", 0.6318, 0.6318, 0.6318], ["S", "16e", 0.3832, 0.3832, 0.3832], ["S", "16e", 0.8632, 0.8632, 0.8632]], "relaxed_in": "r²SCAN", "starting_structure": "a calculated one from the Materials Project"}, "values": {"largest_r_pm_per_V": 0.25, "largest_n3r_pm_per_V": 3.71, "largest_n3r_over_the_permittivity_along_the_field_pm_per_V": 0.34, "of_the_largest_r": {"light_polarised": "along [111]", "field": "along [111]", "electrons_part_pm_per_V": 0.52, "ions_part_pm_per_V": -0.27, "clamped_permittivity_along_the_field": 10.9, "vibrations_that_give_most": [{"frequency_cm-1": 359, "part_pm_per_V": -0.31, "kinetic_energy": "56% on Al and 43% on S"}, {"frequency_cm-1": 263, "part_pm_per_V": 0.27, "kinetic_energy": "71% on S and 23% on Al"}, {"frequency_cm-1": 95, "part_pm_per_V": -0.14, "kinetic_energy": "68% on Ag and 23% on S"}]}, "r_pm_per_V": {"r41": -0.22}, "electrons_parts_pm_per_V": {"r41": -0.45}, "ions_parts_pm_per_V": {"r41": 0.23}, "refractive_index": 2.444}, "ground_state": {"method": "r²SCAN", "program": "dft", "energy_above_hull_meV_per_atom": 27, "magnetic_order": "none"}, "notes_on_the_results": {"notes": ["The electrons' response keeps r²SCAN's own gap, which is about 2.0 eV on its k-mesh, though a mesh can miss the band edges. The cell is clamped, as above its acoustic resonances, so the part that a piezoelectric strain adds is left out.", "The product n³r is largest for about the same light and field as r.", "The ratio of n³r to the clamped permittivity along the field is largest for about the same light and field as r.", "The largest r is a small remainder of larger parts that nearly cancel, so in proportion it's less sure than usual, and may depend much on the structure.", "The structure was relaxed with older ones."]}, "run_times": {"this_property": ["r²SCAN DFPT Γ-point phonons, permittivity and Born charges with their ground state (14 atoms, 4×4×4 k-mesh, further k-points of its own for the field's response): 70 s on 16 vCPUs (Intel Xeon).", "r²SCAN DFPT Raman tensors and χ⁽²⁾ with their ground state (14 atoms, 4×4×4 k-mesh, further k-points of its own for the field's response): 63 s on 16 vCPUs (Intel Xeon).", "Together these used 36 vCPU-minutes."]}}